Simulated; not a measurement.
{"step": "SiClF3* → SiClF2* + F*", "face": "NiSi(111)", "about": "Part of a network of reactions for the thermal atomic layer deposition of NiSi on itself. The slab was cut from the crystal at rev-vdW-DF2's lattice (a = 5.156, b = 3.364, c = 5.600 Å), and is 8.2 Å thick, with its lowest 57% of atoms held and Ni and Si outermost. In rev-vdW-DF2 it had the lowest surface energy, by only 1 to 3%, of 39 endings of 9 low-index faces that aren't polar, each in its smallest cell, at chemical potentials midway between those of the film's equilibria with its two neighbouring solids. In rev-vdW-DF2's tests of this slab with Cl, CO and an adatom, a finer k-mesh than the energies' moved an energy of adsorption by up to 0.01 eV (0.8%), a wider cell (where the site was the same) by 0.009 eV (0.7%), and more held layers by 0.03 eV (2.3%), where the percentages are of those energies' mean size.", "method": "Plane-wave PAW DFT in our DFT code. rev-vdW-DF2 made the structures and vibrations, from starts that learned potentials proposed, and r²SCAN+rVV10, optB88-vdW and RPBE are single points on those structures. optB88-vdW is close kin to rev-vdW-DF2, so their agreement shows little, and RPBE has no dispersion, so it binds large fragments too weakly. A star marks what is adsorbed. Each fragment is alone in its cell on a clean face, where a film that grows is crowded and rough. Energies are electronic, with no zero-point energy unless they say so. The slab is Ni42Si48, with its lowest 51 atoms held, in a cell of 1.16 nm² by 27.5 Å, with a dipole correction. Its k-mesh is 2×2 shifted for structures and 3×3 shifted for energies, which are extrapolated from a Gaussian smearing of 0.2 eV. Each energy had a search for lower electronic states. rev-vdW-DF2's also tested for a magnet, and the other methods have spin only where it found one. Wavenumbers are with the slab held still, so by the reduced mass the stretch of a bond to one of its atoms is too low, by up to about half where that atom is much the lighter. Reactants and products are each at their lowest found, and apart, from runs that aren't among those timed here. For a metal complex that any cycle doses, a whole silane, H2, O2, O3 and N2O, that is only among the forms in which it lands from the gas. Free molecules and solids were relaxed in rev-vdW-DF2 too, in cells and meshes of their own, and each method has one cutoff for them and the slab. Atoms count as bonded within 1.22 times the sum of their covalent radii plus 0.1 Å, and hollows of different stacking aren't told apart.", "search": "The learned potential PET-MAD began 18 scans and 40 guesses with the bonds half made, and refined the lowest, which it also tried at 24 other places. Another learned potential climbed from 32 copies of the lowest tops. DFT tried 3 of the lowest paths, and a lower one may exist. Moves between sites and conformers are taken to be faster than the step. One calculator jumped between all these structures, which is the likely cause of any warning on its trajectory's energy.", "known_errors": ["Against 15 barriers of small molecules on Ru, Rh, Ir and NiAl, derived from measurements (three are those of functionals that match molecular beams, one of them RPBE), the mean absolute error was 0.41 eV (46% of the mean size) in rev-vdW-DF2, 0.50 (55%) in r²SCAN+rVV10, 0.35 (39%) in optB88-vdW and 0.16 (18%) in RPBE. On average rev-vdW-DF2 put the 7 from the gas 0.56 eV (77%) too low, the 5 splittings on the surface 0.29 eV (31%) too low and the 3 recombinations 0.28 eV (22%) too high. In rev-vdW-DF2, 29 differences between them of over 0.2 eV (0.87 on average) were 58% off, and 86% had the right sign. So rev-vdW-DF2 missed our pass mark (0.2 eV and 25%, with differences under 50% off and 85% right in sign). RPBE met it. Trends between faces are barely tested. No measured case had a halogen, a precursor or a large ligand, or was on Mo or a silicide.", "A random 162 steps were searched again on PET-MAD alone, about three times as hard and from another seed. In rev-vdW-DF2 its top was over 0.1 eV lower (about 14% of a typical barrier) in 24, and that much higher in 11. Only 10 of the lower ones were converged saddles that lead to the products, and those were at most 0.5 eV lower.", "As a test of the program alone, VASP made r²SCAN+rVV10 single points on the same structures for 1099 steps of smaller fragments without spin. Its barriers differed from our DFT code's by a mean 0.004 eV (0.6% of their mean size), and by at most 0.03."], "outcome": "The top is a saddle that was converged on DFT's forces, with a negative curvature along its mode. DFT relaxations from its two sides gave the structures before and after it. Those could stop at 0.05 eV/Å, so either may be a shelf and no true minimum. The saddle's mode hardly changes the reacting Si–F distance, so it's mainly another motion, such as a turn, a slide or an approach to the slab.", "top_above_the_reactants_eV": {"rev-vdW-DF2": 0.67, "r²SCAN+rVV10": 0.77, "optB88-vdW": 0.66, "RPBE": 0.92, "range": "0.26 eV, 34% of their mean size (0.11 eV without RPBE)"}, "top_above_the_free_molecule_eV": {"rev-vdW-DF2": 0.38, "r²SCAN+rVV10": 0.44, "optB88-vdW": 0.29, "RPBE": 1.06, "range": "0.77 eV, 142% of their mean size (0.15 eV without RPBE)", "signs": "agree"}, "reaction_energy_eV": {"rev-vdW-DF2": -1.12, "r²SCAN+rVV10": -1.25, "optB88-vdW": -1.12, "RPBE": -0.95, "range": "0.30 eV, 27% of their mean size (0.13 eV without RPBE)", "signs": "agree"}, "rates": {"about": "By transition-state theory, at kT/h over the highest in free energy of the top and the two sides, with no tunnelling, diffusion or count of equivalent paths. Where two fragments meet, a constant is per site, and is to be multiplied by both coverages. The adsorbate's atoms vibrate harmonically on a rigid slab, with imaginary modes and those under 50 cm⁻¹ raised to that, which understates the entropy of what is loosely bound.", "°C": [200, 300, 400], "forward": {"rev-vdW-DF2_zero_point_change_to_the_top_eV": -0.04, "rev-vdW-DF2_prefactor_over_the_top_at_300_°C_per_s": "5.2e+11", "log10_rate_constant_per_s": {"rev-vdW-DF2": [5.0, 6.2, 7.0], "r²SCAN+rVV10": [3.9, 5.3, 6.3], "optB88-vdW": [5.0, 6.2, 7.1], "RPBE": [2.3, 3.9, 5.1], "range": [2.7, 2.3, 2.0], "range_without_RPBE": [1.1, 0.9, 0.8]}}, "backward": {"rev-vdW-DF2_zero_point_change_to_the_top_eV": -0.01, "rev-vdW-DF2_prefactor_over_the_top_at_300_°C_per_s": "2.4e+12", "log10_rate_constant_per_s": {"rev-vdW-DF2": [-6.6, -3.3, -0.9], "r²SCAN+rVV10": [-9.0, -5.3, -2.6], "optB88-vdW": [-6.5, -3.2, -0.9], "RPBE": [-7.5, -4.0, -1.6], "range": [2.5, 2.1, 1.7], "range_without_RPBE": [2.5, 2.1, 1.7]}}, "from_the_gas": {"about": "Of an ideal gas that is trapped at every collision, and then either leaves or takes this step, on 15 sites a nm².", "collisions_per_site_and_s_at_10_Pa": [7400.0, 6700.0, 6200.0], "log10_chance_per_collision": {"rev-vdW-DF2": [-8.2, -7.4, -6.7], "r²SCAN+rVV10": [-8.9, -7.9, -7.2], "optB88-vdW": [-7.2, -6.5, -6.0], "RPBE": [-15.4, -13.3, -11.8], "range": [8.2, 6.8, 5.8], "range_without_RPBE": [1.7, 1.4, 1.2]}}}, "in_rev-vdW-DF2": {"apart": {"SiClF3*": "no bond to the slab", "F*": "F to 1 Si", "SiClF2*": "Si to 1 Si"}, "along_the_path": {"before": {"eV_against_the_top_on_the_structures_mesh": -0.67, "parting_Si2–F4_Å": 1.58, "bonded": "no bond to the slab"}, "top": {"eV_against_the_top_on_the_structures_mesh": 0.0, "parting_Si2–F4_Å": 1.69, "bonded": "Si to 1 Si"}, "after": {"eV_against_the_top_on_the_structures_mesh": -1.1, "parting_Si2–F4_Å": 3.0, "bonded": "Si to 1 Si; F to 1 Si"}}, "at_the_top": {"bonds_to_the_slab_Å": {"Si2–Si(s)": [2.54]}, "own_bonds_Å": {"F1–Si2": 1.61, "Si2–F3": 1.65, "Si2–F4": 1.69, "Si2–Cl5": 2.09}, "bader_charge_e": -0.41, "bader_charges_e": {"F1": -0.83, "Si2": 2.87, "F3": -0.85, "F4": -0.86, "Cl5": -0.73}, "work_function_eV": {"clean": 4.92, "with_it": 6.01}, "largest_move_of_a_slab_atom_Å": 0.12, "wavenumbers_cm-1": "68i 26 31 36 83 146 166 220 284 321 405 474 555 778 834", "structure_Å": "F1 0.00 0.00 3.99; Si2 0.20 0.67 2.55; F3 1.84 0.73 2.67; F4 -1.27 0.02 2.01; Cl5 -0.34 2.69 2.69; Si(s) 0.79 0.49 0.09"}}, "notes": ["SiClF3* is taken as it lands from the gas, with no full bond from its Si to the slab. A form with one may be much lower, and may be the one in which it lands on another face.", "In RPBE the reactant lies above the free molecule at this structure, so that method's rates here mean little."], "run_times": ["a search for a fragment's poses with the learned potential PET-MAD (95 atoms): 916 s on 16 vCPUs (AMD EPYC).", "a search for a step's saddles with the learned potential PET-MAD (95 atoms): 2,400 s on 16 vCPUs (AMD EPYC).", "rev-vdW-DF2 search for a saddle and its ends in our DFT code, with the learned potential PET-MAD choosing the steps, 2 runs (95 atoms): 618 to 1,379 s each on 16 vCPUs (AMD EPYC).", "rev-vdW-DF2 relaxation of a slab in our DFT code (90 atoms): 40 s on 16 vCPUs (AMD EPYC).", "rev-vdW-DF2 single point on a slab in our DFT code, with a search for lower electronic states, 3 runs (90 to 95 atoms): 25 to 500 s each on 16 vCPUs (AMD EPYC).", "r²SCAN+rVV10 single point on a slab in our DFT code, with a search for lower electronic states, 2 runs (90 to 95 atoms): 171 to 255 s each on 16 vCPUs (AMD EPYC).", "optB88-vdW single point on a slab in our DFT code, with a search for lower electronic states, 2 runs (90 to 95 atoms): 38 to 117 s each on 16 vCPUs (AMD EPYC, Intel Xeon).", "RPBE single point on a slab in our DFT code, with a search for lower electronic states, 2 runs (90 to 95 atoms): 40 to 83 s each on 16 vCPUs (AMD EPYC).", "searches for saddles and their ends with a learned potential, and not DFT (95 atoms): 20 s on one shared H100.", "rev-vdW-DF2 force constants of an adsorbate by finite differences in our DFT code (95 atoms): 923 s on 16 vCPUs (AMD EPYC)."]}